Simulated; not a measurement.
{"formula": "NiZr4(PO4)6", "space_group": "Pc", "property": "refractive index and optical absorption", "method": {"name": "r²SCAN+U by independent particles, moved to HSE06's gap, without excitons, local fields, phonons or spin–orbit coupling", "program": "dft", "known_error": "We have no test on magnets, and in our tests on 54 other crystals with direct gaps over 1.2 eV, it missed the refractive index measured below the gap by 3% on average."}, "notes": ["In a magnet one shift for all transitions is crude, and those within an ion's own shell, which colour many such crystals, are missing.", "The onsets share the error of HSE06's gap. In our tests on 44 magnetic insulators of 3d metals, HSE06 missed the measured gap, mostly an edge of absorption, by 0.7 eV on average, and was usually too wide.", "The remaining notes are on the crystal's structure and ground state.", "In our tests on oxides of divalent Mn or Ni, the gap in r²SCAN with a U was mostly too narrow, by up to 1.8 eV.", "r²SCAN+U can choose the wrong magnetic order, or give one to a crystal that really has none."], "caution": "The crystal's structure or ground state is in some doubt; see the notes after the results.", "values": {"refractive_index_at_long_wavelengths": 1.68, "electronic_permittivity": 2.81, "refractive_index_at_589_nm": 1.7, "refractive_index_at_589_nm_by_polarisation": {"at 55° from c": 1.69, "at 20° from a": 1.7, "along b": 1.7}, "birefringence_at_long_wavelengths": 0.011, "birefringence_at_589_nm": 0.011, "abbe_number": 47, "onset_of_direct_absorption_at_1_per_μm_eV": 5.18, "onset_above_band_gap_eV": 0.48, "onset_of_direct_absorption_at_10_per_μm_eV": 6.69, "direct_absorption_at_589_nm_per_μm": 0, "efficiency_of_an_ideal_solar_cell_0.5_μm_thick_by_direct_absorption_percent": 0.0}, "structure": {"cell": {"a": 8.905, "b": 8.951, "c": 15.255, "beta": 125.29}, "sites": [["Ni", "2a", 0.0122, 0.0452, 0.0106], ["Zr", "2a", 0.0957, 0.305, 0.5601], ["Zr", "2a", 0.3253, 0.2686, 0.2985], ["Zr", "2a", 0.5824, 0.2227, 0.0582], ["Zr", "2a", 0.8135, 0.223, 0.7816], ["P", "2a", 0.2045, 0.3705, 0.8196], ["P", "2a", 0.4153, -0.0005, 0.1683], ["P", "2a", 0.4954, 0.5003, 0.1848], ["P", "2a", 0.7134, 0.1271, 0.5282], ["P", "2a", 0.9248, 0.3353, 0.0361], ["P", "2a", 0.9858, 0.1421, 0.3251], ["O", "2a", 0.011, 0.2578, 0.4066], ["O", "2a", 0.052, 0.3316, 0.8339], ["O", "2a", 0.0918, 0.2501, 0.1298], ["O", "2a", 0.1438, 0.3214, 0.707], ["O", "2a", 0.156, 0.142, 0.3234], ["O", "2a", 0.2267, 0.0853, 0.6025], ["O", "2a", 0.2349, 0.4599, 0.3297], ["O", "2a", 0.3422, 0.3866, 0.6118], ["O", "2a", 0.3788, 0.286, 0.904], ["O", "2a", 0.417, 0.0959, 0.2509], ["O", "2a", 0.4198, 0.0921, 0.0859], ["O", "2a", 0.449, 0.416, 0.2529], ["O", "2a", 0.5137, 0.3959, 0.1131], ["O", "2a", 0.5621, 0.2354, 0.449], ["O", "2a", 0.5716, 0.1122, 0.7248], ["O", "2a", 0.6465, 0.0335, 0.0062], ["O", "2a", 0.6775, 0.4153, 0.7562], ["O", "2a", 0.7689, 0.3486, 0.0483], ["O", "2a", 0.782, 0.1757, 0.642], ["O", "2a", 0.8102, 0.1696, 0.2147], ["O", "2a", 0.8785, 0.135, 0.5187], ["O", "2a", 0.869, 0.2299, 0.9397], ["O", "2a", 0.9745, 0.5103, 0.5181], ["O", "2a", 0.9671, 0.0145, 0.8652]], "relaxed_in": "r²SCAN+U (U = 2.4 eV on Ni)", "starting_structure": "a calculated one from the Materials Project"}, "ground_state": {"method": "r²SCAN+U", "program": "dft", "energy_above_hull_meV_per_atom": 7, "magnetic_order": "ferromagnetic", "kind_of_order_is_decided_in_this_method": false}, "notes_on_the_results": {"notes": ["Every transition is moved up by 1.28 eV, which makes the least direct gap 4.71 eV, as in HSE06. That is also its band gap, to within 0.02 eV.", "The transition across r²SCAN+U's least direct gap, at Γ, is forbidden or nearly so: its Kane energy 2|p|²/m is under 0.01 eV. The first transition at that point whose mean Kane energy is 1 eV or more lies 2.08 eV higher.", "Direct absorption that is under 1 per μm, but can still matter in a thick piece, begins at the least direct gap of 4.71 eV.", "The polarisations' onsets lie close together: their spread, from where one reaches 1 per μm to where all do, is 0.07 eV.", "Up to 12 eV, the mean ε₂, smoothed by 0.1 eV, has peaks of 3.8 at 7.4 eV and 1.8 at 8.7 eV.", "The remaining notes are on the crystal's structure and ground state.", "The crystal's relaxation moved far from the starting structure.", "The magnetic order is undecided, since the lowest states are too close to rank with confidence. The spins lie 7.7 Å or more apart and hardly couple, so they would be paramagnetic at all but the lowest temperatures."]}, "run_times": {"this_property": ["HSE06 single point with band energies (70 atoms, 4 k-points, bands at 5 k-points, spin-polarised): 2.5 min on 32 vCPUs (AMD EPYC).", "r²SCAN+U single point with independent-particle optics (70 atoms, 36 k-points, 18-point k-mesh for the optics, 502 bands, k·p interpolation between the k-points, spin-polarised): 5.5 min on 16 vCPUs (AMD EPYC).", "r²SCAN+U single point with independent-particle optics (70 atoms, 36 k-points, 1 k-point for the optics, 159 empty bands, spin-polarised): 14 min on 16 vCPUs (AMD EPYC).", "Together these used 6.6 vCPU-hours."]}}